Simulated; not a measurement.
{"step": "NH* + O* → OH* + N*", "face": "TiN(100)", "about": "Part of a network of reactions for the thermal atomic layer deposition of TiN on itself. The slab was cut from the crystal at rev-vdW-DF2's lattice (a = 4.230 Å), and is 6.4 Å thick, with its lowest 50% of atoms held and N and Ti outermost. In rev-vdW-DF2 it had the lowest surface energy of 6 endings with the film's own formula, of 6 low-index faces that aren't polar, each in its smallest cell. In rev-vdW-DF2's tests of this slab with Cl, CO and an adatom, a finer k-mesh than the energies' moved an energy of adsorption by up to 0.03 eV (1.4%), a wider cell (where the site was the same) by 0.010 eV (0.5%), and more held layers by 0.12 eV (6.2%), where the percentages are of those energies' mean size. Its low work function can bring the program's warning of density in the vacuum, but 7.5 Å more vacuum moved the energies of NH₃, NH₂ and Br by under 0.001 eV (0.1% of their binding). Vibrations are taken on a rigid slab, so by the reduced mass the stretch of a bond to one of its N, other than H's, can be a quarter or more too low.", "method": "Plane-wave PAW DFT in our DFT code. rev-vdW-DF2 made the structures and vibrations, from starts that learned potentials proposed, and r²SCAN+rVV10, optB88-vdW and RPBE are single points on those structures. optB88-vdW is close kin to rev-vdW-DF2, so their agreement shows little, and RPBE has no dispersion, so it binds large fragments too weakly. A star marks what is adsorbed. Each fragment is alone in its cell on a clean face, where a film that grows is crowded and rough. Energies are electronic, with no zero-point energy unless they say so. The slab is Ti48N48, with its lowest 48 atoms held, in a cell of 1.07 nm² by 22.5 Å, with a dipole correction. Its k-mesh is 2×2 shifted for structures and 3×3 for energies, which are extrapolated from a Gaussian smearing of 0.2 eV. Each energy had a search for lower electronic states. rev-vdW-DF2's also tested for a magnet, and the other methods have spin only where it found one. Wavenumbers are with the slab held still, so by the reduced mass the stretch of a bond to one of its atoms is too low, by up to about half where that atom is much the lighter. Reactants and products are each at their lowest found, and apart, from runs that aren't among those timed here. Atoms count as bonded within 1.22 times the sum of their covalent radii plus 0.1 Å, and hollows of different stacking aren't told apart.", "search": "The learned potential PET-MAD began 18 scans and 40 guesses with the bonds half made, and refined the lowest, which it also tried at 24 other places. Another learned potential climbed from 32 copies of the lowest tops. DFT tried 1 of the lowest paths, and a lower one may exist. Moves between sites and conformers are taken to be faster than the step. One calculator jumped between all these structures, which is the likely cause of any warning on its trajectory's energy.", "known_errors": ["Against 15 barriers of small molecules on Ru, Rh, Ir and NiAl, derived from measurements (three are those of functionals that match molecular beams, one of them RPBE), the mean absolute error was 0.41 eV (46% of the mean size) in rev-vdW-DF2, 0.50 (55%) in r²SCAN+rVV10, 0.35 (39%) in optB88-vdW and 0.16 (18%) in RPBE. On average rev-vdW-DF2 put the 7 from the gas 0.56 eV (77%) too low, the 5 splittings on the surface 0.29 eV (31%) too low and the 3 recombinations 0.28 eV (22%) too high. In rev-vdW-DF2, 29 differences between them of over 0.2 eV (0.87 on average) were 58% off, and 86% had the right sign. So rev-vdW-DF2 missed our pass mark (0.2 eV and 25%, with differences under 50% off and 85% right in sign). RPBE met it. Trends between faces are barely tested. No measured case had a halogen, a precursor or a large ligand, or was on Mo or a silicide.", "A random 162 steps were searched again on PET-MAD alone, about three times as hard and from another seed. In rev-vdW-DF2 its top was over 0.1 eV lower (about 14% of a typical barrier) in 24, and that much higher in 11. Only 10 of the lower ones were converged saddles that lead to the products, and those were at most 0.5 eV lower.", "As a test of the program alone, VASP made r²SCAN+rVV10 single points on the same structures for 1099 steps of smaller fragments without spin. Its barriers differed from our DFT code's by a mean 0.004 eV (0.6% of their mean size), and by at most 0.03."], "outcome": "The top is a saddle that was converged on DFT's forces, with a negative curvature along its mode. DFT relaxations from its two sides gave the structures before and after it. Those could stop at 0.05 eV/Å, so either may be a shelf and no true minimum.", "top_above_the_reactants_eV": {"rev-vdW-DF2": 1.13, "r²SCAN+rVV10": 1.37, "optB88-vdW": 1.38, "RPBE": 1.67, "range": "0.54 eV, 39% of their mean size (0.25 eV without RPBE)"}, "reaction_energy_eV": {"rev-vdW-DF2": 0.9, "r²SCAN+rVV10": 1.11, "optB88-vdW": 1.12, "RPBE": 1.32, "range": "0.42 eV, 38% of their mean size (0.22 eV without RPBE)", "signs": "agree"}, "rates": {"about": "By transition-state theory, at kT/h over the highest in free energy of the top and the two sides, with no tunnelling, diffusion or count of equivalent paths. Where two fragments meet, a constant is per site, and is to be multiplied by both coverages. The adsorbate's atoms vibrate harmonically on a rigid slab, with imaginary modes and those under 50 cm⁻¹ raised to that, which understates the entropy of what is loosely bound.", "°C": [200, 300, 400], "forward": {"rev-vdW-DF2_zero_point_change_to_the_top_eV": -0.07, "rev-vdW-DF2_prefactor_over_the_top_at_300_°C_per_s": "9.4e+11", "log10_rate_constant_per_s": {"rev-vdW-DF2": [0.7, 2.7, 4.0], "r²SCAN+rVV10": [-1.8, 0.6, 2.2], "optB88-vdW": [-1.9, 0.5, 2.1], "RPBE": [-5.1, -2.1, -0.1], "range": [5.8, 4.8, 4.1], "range_without_RPBE": [2.6, 2.2, 1.9]}}, "backward": {"rev-vdW-DF2_zero_point_change_to_the_top_eV": -0.07, "rev-vdW-DF2_prefactor_over_the_top_at_300_°C_per_s": "1.1e+12", "log10_rate_constant_per_s": {"rev-vdW-DF2": [10.4, 10.6, 10.8], "r²SCAN+rVV10": [10.1, 10.4, 10.6], "optB88-vdW": [10.1, 10.4, 10.6], "RPBE": [9.1, 9.5, 9.9], "range": [1.3, 1.1, 0.9], "range_without_RPBE": [0.3, 0.2, 0.2]}}}, "in_rev-vdW-DF2": {"apart": {"NH*": "N to 1 Ti", "O*": "O to 1 Ti", "N*": "N to 1 N and 2 Ti", "OH*": "O to 1 Ti"}, "along_the_path": {"before": {"eV_against_the_top_on_the_structures_mesh": -0.46, "parting_N1–H2_Å": 1.03, "forming_H2–O3_Å": 2.17, "bonded": "N to 1 N and 2 Ti; O to 1 Ti"}, "top": {"eV_against_the_top_on_the_structures_mesh": 0.0, "parting_N1–H2_Å": 1.31, "forming_H2–O3_Å": 1.23, "bonded": "N to 1 N and 2 Ti; O to 1 Ti"}, "after": {"eV_against_the_top_on_the_structures_mesh": -0.3, "parting_N1–H2_Å": 2.15, "forming_H2–O3_Å": 0.98, "bonded": "N to 1 N and 2 Ti; O to 1 Ti"}}, "at_the_top": {"bonds_to_the_slab_Å": {"N1–N(s)": [1.43], "N1–Ti(s)": [2.08, 2.11], "O3–Ti(s)": [1.75]}, "own_bonds_Å": {"N1–H2": 1.31, "H2–O3": 1.23}, "bader_charge_e": -1.35, "bader_charges_e": {"N1": -0.85, "H2": 0.52, "O3": -1.03}, "work_function_eV": {"clean": 3.17, "with_it": 3.94}, "d_band_centre_of_the_bonded_atoms_when_clean_eV": 0.79, "largest_move_of_a_slab_atom_Å": 0.44, "wavenumbers_cm-1": "1307i 197 296 351 642 703 708 1126 1532", "structure_Å": "N1 0.00 0.00 1.15; H2 -1.07 0.05 1.89; O3 -2.30 0.06 1.95; Ti(s) -0.16 -1.71 -0.07; Ti(s) 1.52 0.79 -0.05; N(s) -0.64 0.42 -0.06; Ti(s) -2.79 -0.02 0.27"}}, "run_times": ["a search for a fragment's poses with the learned potential PET-MAD (98 atoms): 66 s on 16 vCPUs (Intel Xeon).", "a search for a step's saddles with the learned potential PET-MAD (99 atoms): 774 s on 16 vCPUs (AMD EPYC).", "rev-vdW-DF2 search for a saddle and its ends in our DFT code, with the learned potential PET-MAD choosing the steps (99 atoms): 235 s on 16 vCPUs (AMD EPYC).", "rev-vdW-DF2 relaxation of a slab in our DFT code (96 atoms): 72 s on 16 vCPUs (Intel Xeon).", "rev-vdW-DF2 single point on a slab in our DFT code, with a search for lower electronic states, 3 runs (96 to 99 atoms): 50 to 1,113 s each on 16 vCPUs (AMD EPYC, Intel Xeon).", "r²SCAN+rVV10 single point on a slab in our DFT code, with a search for lower electronic states, 2 runs (96 to 99 atoms): 131 to 361 s each on 16 vCPUs (AMD EPYC, Intel Xeon).", "optB88-vdW single point on a slab in our DFT code, with a search for lower electronic states, 2 runs (96 to 99 atoms): 72 to 105 s each on 16 vCPUs (Intel Xeon).", "RPBE single point on a slab in our DFT code, with a search for lower electronic states, 2 runs (96 to 99 atoms): 45 to 47 s each on 16 vCPUs (AMD EPYC, Intel Xeon).", "searches for saddles and their ends with a learned potential, and not DFT (99 atoms): 20 s on one shared H100.", "rev-vdW-DF2 force constants of an adsorbate by finite differences in our DFT code (99 atoms): 220 s on 16 vCPUs (AMD EPYC)."]}